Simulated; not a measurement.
{"formula": "Ta4NbRu5", "space_group": "P4/mmm", "property": "orbital make-up of the electronic states", "method": {"name": "r²SCAN, with Löwdin's projections of the states", "program": "our DFT code", "known_error": "In our tests on 61 crystals, our DFT code and VASP agreed within 0.05 eV on a centre and 1 point on a share nine times in ten, but another choice of orbitals often changes a share by 10 to 60% of itself, and typically moves a centre by 0.1 eV, or by 0.3 for an early metal's d and 0.7 for a metal's p."}, "notes": ["Our DFT code projects the states on free atoms' orbitals, made orthogonal by Löwdin's method, and our own script averages over energy, so counts and shares are approximate.", "A shell's centre is the mean energy of the middle 80% of its filled states, over all its element's atoms, and its marks are the means around their 10% and 90% points. Its count includes its share of the bonds, so a formally empty shell has one too.", "Energies are from the Fermi level, and states are counted down to −12 eV, or −17 for Ta 5d and Nb 4d. A shell may have gaps between its marks, so its centre is a mean and needn't be a level. Weight in a distant band can pull a mark far out, and the centre too.", "Densities of states are of both spins, and are converged to about 5%, except beside narrow peaks and in dips. Those at the Fermi level are averaged over about 0.1 eV, so beside a steep edge they take in its tail.", "The rest of the states lies in shells that aren't named, such as most elements' outer s, or in no orbital, as between the atoms. Most metals' empty p shells aren't projected on, so their neighbours' counts and shares take in part of that weight.", "These states are calculated without spin–orbit coupling, which would split Ta 5d."], "caution": "The crystal's structure or ground state is in some doubt; see the notes after the results.", "values": {"filled_shells": {"Ta 5d": {"electrons_per_atom": 3.8, "centre_eV": -3.59, "lower_mark_eV": -5.6, "upper_mark_eV": -1.0}, "Nb 4d": {"electrons_per_atom": 4.1, "centre_eV": -2.43, "lower_mark_eV": -4.7, "upper_mark_eV": -0.4}, "Ru 4d": {"electrons_per_atom": 7.3, "centre_eV": -3.36, "lower_mark_eV": -5.3, "upper_mark_eV": -1.4}}, "states_at_the_fermi_level_per_eV_per_atom": 0.75, "mean_states_per_eV_per_atom_in_ranges_from_the_fermi_level": {"−1.5 to 0 eV": 0.51, "−0.3 to 0 eV": 0.72, "0 to 0.3 eV": 0.85, "0 to 1.5 eV": 1.15}, "shares_at_the_fermi_level_percent": {"Ta 5d": 40, "Ru 4d": 38, "Nb 4d": 12, "the rest": 10}, "states_at_the_fermi_level_per_eV_per_atom_of_its_element": {"Ta 5d": 0.74, "Nb 4d": 0.92, "Ru 4d": 0.57}}, "structure": {"cell": {"a": 3.05, "c": 17.002}, "sites": [["Ta", "2g", 0, 0, 0.2011], ["Ta", "2g", 0, 0, 0.4003], ["Nb", "1a", 0, 0, 0], ["Ru", "1d", 0.5, 0.5, 0.5], ["Ru", "2h", 0.5, 0.5, 0.1112], ["Ru", "2h", 0.5, 0.5, 0.2977]], "relaxed_in": "r²SCAN", "starting_structure": "a calculated one from the Alexandria database"}, "ground_state": {"method": "r²SCAN", "program": "our DFT code", "energy_above_hull_meV_per_atom": 60, "magnetic_order": "ferromagnetic", "kind_of_order_is_decided_in_this_method": false}, "notes_on_the_results": {"notes": ["Within 1.5 eV of the Fermi level the density of states, per eV and atom and averaged over about 0.1 eV, is highest (1.44) at +1.10 eV. Within 1.5 eV of the Fermi level it is lowest (0.30) at −0.95 eV.", "The remaining notes are on the crystal's structure and ground state.", "The magnetic order is undecided, since the lowest states are too close to rank with confidence. DFT often gives a metal weak moments that the real one lacks, so this one's may not be real."]}, "run_times": {"this_property": ["Our DFT code, r²SCAN single point with density of states, 2 runs (10 atoms, 1,764-point k-mesh for the density of states, spin-polarised): 68 s (432 k-points) and 80 s (1,296 k-points) on 16 vCPUs."]}}